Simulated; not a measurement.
{"formula": "Cs2PaNpSe6", "space_group": "Fm-3m", "property": "magnetic ground state among collinear orders", "method": {"name": "r²SCAN+rVV10", "program": "dft", "known_error": "On compounds of Ce, Yb and the actinides in our tests, it told rightly whether a magnet has a net moment or is an antiferromagnet in 29 of 41, and gave moments to 30 of 43 that have no magnetic order."}, "notes": ["The moments are spins alone, and a site's is that within a sphere whose radius is about 0.4 of its atom's shortest bond.", "The values with spin–orbit coupling rest on a further run, with no atom moved and the spins started along c. All the others leave it out. A small change in an actinide's spin doesn't show that the coupling matters little.", "Few compounds of Pa have been made, so a missing competing phase is likelier than usual.", "A partly filled 5f shell has several states in r²SCAN, and a calculation can end in one that is up to 0.1 eV per atom above the lowest, with another gap and another ranking of the magnetic orders.", "The moments on neptunium are the spins alone, without the orbital moment, which opposes the spin and is usually as large or larger. The real moments on neptunium, and their order, may be quite different, or they may vanish.", "r²SCAN puts the filled 5f levels of protactinium and neptunium too high and the empty ones too low, which can close a gap.", "r²SCAN+rVV10 can give a metal moments that are too large, or that the real one lacks, and can choose the wrong order."], "caution": "Some of these results are doubtful; see the notes after them.", "values": {"magnetic_order": "antiferromagnetic", "kind_of_order_is_decided_in_this_method": false, "net_moment_μB_per_formula_unit": 0.0, "site_moments_μB": {"Np": [2.94, -2.94], "Se": [0.04, -0.04]}, "with_spin_orbit": {"sizes_of_spin_moments_μB": {"Np": 2.73}}, "without_it_on_the_same_k_points": {"sizes_of_spin_moments_μB": {"Np": 2.92}}, "list_of_orders_from_another_structure_or_filling": [{"order": "the ground state's order (spins opposed in half of the Np–Np pairs at 7.76 Å)", "energy_meV_per_magnetic_atom": -558}, {"order": "spins opposed in 2/3 of the Np–Np pairs at 7.76 Å", "energy_meV_per_magnetic_atom": -269}, {"order": "parallel spins", "energy_meV_per_magnetic_atom": 0}, {"order": "no moments", "energy_meV_per_magnetic_atom": 1065}]}, "structure": {"cell": {"a": 11.005}, "sites": [["Cs", "8c", 0.25, 0.25, 0.25], ["Pa", "4a", 0, 0, 0], ["Np", "4b", 0.5, 0.5, 0.5], ["Se", "24e", 0.2486, 0, 0]], "relaxed_in": "r²SCAN+rVV10", "starting_structure": "a calculated one from the Alexandria database"}, "ground_state": {"method": "r²SCAN+rVV10", "program": "dft", "energy_above_hull_meV_per_atom": 46}, "notes_on_the_results": {"notes": ["By their coarse meshes of k-points, the list's energies can be several meV off.", "The runs in the list of orders had another structure, spin state or filling of the orbitals than the ground state, so their energies don't measure the coupling of its spins.", "Spins are opposed in half of the Np–Np pairs at 7.78 Å and in all at 11.01 Å. The spins form alternating (111) layers, 6.4 Å apart. With its spins parallel, the net moment is 2.00 μB per formula unit, which counts the spin outside the spheres too.", "This is the lowest state found from eight collinear starts. The list's distances and energies, per Np, are from rougher runs with fewer k-points, on the structure to which parallel spins first relaxed. With the two compared states relaxed and with the full k-points, this state lies 295 meV per Np below parallel spins.", "Parallel spins gain 15.4 meV per Np on leaving the crystal's symmetry, under which the electrons share a degenerate level's orbitals equally. That comes from filling some of those orbitals rather than others, together with the distortion, and mostly from the filling if the atoms hardly move. The comparison of the orders allows for it.", "Spin–orbit coupling, which the search of orders leaves out, splits an f shell's levels by itself, so the real crystal may gain nothing by distorting.", "Its orders lie further apart than couplings of spins could put them, mostly by their fillings of the 5f orbitals, so the order is in doubt."]}}